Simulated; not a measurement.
{"formula": "La3Ni4Al2", "space_group": "C2/m", "property": "surface energy and work function", "of": {"face": "(1 0 0)", "termination": "half a plane of La, with Ni at 0.90 Å beneath it as cut"}, "method": {"name": "r²SCAN on a slab", "program": "dft", "known_error": "In our r²SCAN tests, work functions were 0.2 eV too low on average and up to 0.7 (37 faces of 16 crystals), and five elements' mean surface energies within 21% of measurement; compounds' are untested."}, "notes": ["The slab has no spin, so any moment that Ni would take up at the face is left out.", "The surface stress is rough: in our test on one face of a metal, it went from 0.8 to 1.9 N/m with the mesh and the thickness.", "The cut leaves half of one plane on each side, and a face that ends in a whole plane can have very different values.", "The cut breaks 22.9 La–Ni (2.86 to 3.29 Å), 14.3 La–Al (3.24 to 3.52 Å), 8.6 La–La (3.43 to 3.86 Å) and 2.9 Ni–Ni (2.77 Å) bonds per nm², for the two new faces together.", "The slab is bare and stoichiometric. A learned potential (PET-OMat) chose its cut and starting positions, from which r²SCAN relaxed it. A reconstruction may have been missed, and no other thickness was tried."], "structure": {"cell": {"a": 10.344, "b": 4.234, "c": 8.251, "beta": 98.16}, "sites": [["La", "2a", 0, 0, 0], ["La", "4i", 0.3766, 0, 0.6184], ["Ni", "4i", 0.0878, 0, 0.643], ["Ni", "4i", 0.2574, 0, 0.911], ["Al", "4i", 0.3222, 0, 0.2075]], "relaxed_in": "r²SCAN", "starting_structure": "a calculated one from the Alexandria database", "slab": {"atoms": 54, "thickness_A": 15.4, "surface_cell": {"a": 4.23, "b": 16.5, "gamma": 90.0}}}, "values": {"surface_energy_J_per_m2": 1.05, "work_function_eV": 2.48, "tensile_surface_stress_averaged_over_directions_N_per_m": 0.7, "outer_atoms_move_out_from_slab_middle_A": {"La": -0.33}}, "ground_state": {"method": "r²SCAN", "program": "dft", "energy_above_hull_meV_per_atom": 6, "magnetic_order": "none"}, "notes_on_the_results": {"notes": ["Another cut of this face gives 1.08 J/m², as the mean of its two sides."]}, "run_times": {"this_property": ["The learned potential PET-OMat, first guess at the structure, which DFT may not use (9 atoms): 8 s on 4 vCPUs (Intel Xeon).", "The learned potential PET-OMat, screening and relaxations of candidate slabs, 3 runs (at most 112 atoms): from 42 s (1 face) to 2.6 min (15 faces) on 16 vCPUs, summing to 4.6 min.", "r²SCAN relaxation in a fixed cell, 4 runs (cell with vacuum): from 41 s (18 atoms, 81 k-points, 5 steps) to 1.8 min (27 atoms, 45 k-points, 6 steps) on 16 vCPUs, summing to 5.3 min.", "r²SCAN single point, 8 runs: from 33 s (9 atoms, 1,352 k-points) to 3.7 min (54 atoms, 52 k-points, cell with vacuum) on 16 vCPUs (Intel Xeon), summing to 12 min.", "Together these used 5.8 vCPU-hours.", "These runs were for 4 cuts of its faces together."]}}